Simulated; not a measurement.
{"formula": "EuF2", "space_group": "Fm-3m", "property": "the optical frequencies, with the atoms that move in each", "method": {"name": "lattice dynamics at Γ, starting from the crystal as relaxed in HSE06", "program": "our DFT code", "run_in": "HSE06", "as_run": ["Our DFT code calculated the vibrations at Γ by perturbation theory in HSE06, for the relaxed crystal, in its magnetic order and averaged over that order's domains. The force constants come from a coarser k-mesh than usual, on which soft polar vibrations come out too soft."], "in_general": "The harmonic frequencies at the zone centre of the primitive cell are calculated in the ground state's own method and magnetic order, for a metal or an insulator. They leave out the longitudinal shift, anharmonicity and the rest of the zone, so they can't show that a crystal is stable. Against 15 or more crystals' measurements, r²SCAN's and HSE06's highest frequency was typically 2 or 3% off, more if soft. Our DFT code gives the force constants, or VASP the forces on displaced atoms, from which our own scripts take them. The scripts impose the crystal's symmetry and the acoustic sum rule, and find the modes."}, "notes": ["Our DFT code calculated the vibrations at Γ by perturbation theory in HSE06, for the relaxed crystal, in its magnetic order and averaged over that order's domains. The force constants come from a coarser k-mesh than usual, on which soft polar vibrations come out too soft."], "structure": {"cell": {"a": 5.859}, "sites": [["Eu", "4a", 0, 0, 0], ["F", "8c", 0.25, 0.25, 0.25]], "relaxed_in": "HSE06", "starting_structure": "a measured one from the Crystallography Open Database"}, "values": {"lowest_optical_vibration_at_Γ_in_cm⁻¹": 177, "highest_vibration_at_Γ_without_the_longitudinal_shift_in_cm⁻¹": 276}, "notes_on_the_results": {"notes": ["Optical vibrations at Γ in cm⁻¹, each with the element that has the largest share of its kinetic energy: 177 (×3, 80% F), 276 (×3, 100% F). In a polar crystal these are the transverse frequencies.", "Each element's frequency in cm⁻¹, if one of its atoms moved in every primitive cell, all in step, with the other atoms held, as a root mean square over sites and directions: Eu 79 and F 225. The root mean square of all the frequencies at Γ, with the three acoustic ones as zero, is 189 cm⁻¹."]}, "run_times": {"this_calculation": ["Our DFT code, HSE06 DFPT Γ-point phonons with their ground state (6 atoms, 108 k-points, spin-polarised): 4.5 min on 32 vCPUs (Intel Xeon)."]}}